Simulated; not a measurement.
{"formula": "C5H7BrO2Pd", "space_group": "P-1", "property": "electric field gradients and quadrupole couplings", "method": {"name": "r²SCAN+rVV10", "program": "dft", "known_error": "In our tests on 74 crystals, 83 quadrupole couplings of various elements lay typically 10% from the measured ones, and within 25% four times in five, though small ones can be far off."}, "notes": ["The gradients are for atoms at rest. Vzz is the tensor's principal value of largest size. A coupling is the size of eQVzz/h, for the isotope's tabulated quadrupole moment Q (Stone, IAEA, INDC(NDS)-0833, 2021). A site's number counts its element's sites in the structure's order.", "Our tests had no ²H. Where water or a CH₃, NH₃ or NH₄ group turns, a measured coupling is an average, and can be far smaller.", "The remaining notes are on the crystal's structure and ground state.", "In a crystal of molecules, the gap in r²SCAN+rVV10 was typically 35 to 45% narrower than by G₀W₀ in our tests."], "caution": "Some of these results are doubtful; see the notes after them.", "structure": {"cell": {"a": 4.87, "b": 6.051, "c": 12.05, "alpha": 84.97, "beta": 80.33, "gamma": 85.82}, "sites": [["Pd", "2i", 0.1592, 0.1031, 0.1075], ["H", "2i", 0.0692, 0.3951, 0.2728], ["H", "2i", 0.2183, 0.5144, 0.5571], ["H", "2i", 0.2594, 0.2866, 0.4684], ["H", "2i", 0.4187, 0.9422, 0.2669], ["H", "2i", 0.436, 0.271, 0.5857], ["H", "2i", 0.3676, 0.7477, 0.8753], ["H", "2i", 0.4077, 0.5073, 0.1032], ["C", "2i", 0.0121, 0.0245, 0.6415], ["C", "2i", 0.2309, 0.0517, 0.2769], ["C", "2i", 0.2396, 0.2803, 0.2404], ["C", "2i", 0.2466, 0.3351, 0.5541], ["C", "2i", 0.4295, 0.3411, 0.1433], ["O", "2i", 0.0048, 0.2465, 0.6255], ["O", "2i", 0.1999, 0.9028, 0.5967], ["Br", "2i", 0.1225, 0.2246, 0.9048]], "relaxed_in": "r²SCAN+rVV10", "starting_structure": "a measured one from the Crystallography Open Database"}, "values": {"sites": {"Pd": {"Vzz_1e21_V_per_m2": null}, "H1": {"Vzz_1e21_V_per_m2": 2.79, "asymmetry": 0.02, "isotope": "2H", "quadrupole_coupling_size_MHz": 0.193, "highest_NQR_line_MHz": 0.146}, "H2": {"Vzz_1e21_V_per_m2": 2.68, "asymmetry": 0.1, "isotope": "2H", "quadrupole_coupling_size_MHz": 0.185, "highest_NQR_line_MHz": 0.144}, "H3": {"Vzz_1e21_V_per_m2": 2.78, "asymmetry": 0.1, "isotope": "2H", "quadrupole_coupling_size_MHz": 0.192, "highest_NQR_line_MHz": 0.149}, "H4": {"Vzz_1e21_V_per_m2": 2.82, "asymmetry": 0.08, "isotope": "2H", "quadrupole_coupling_size_MHz": 0.195, "highest_NQR_line_MHz": 0.15}, "H5": {"Vzz_1e21_V_per_m2": 2.76, "asymmetry": 0.11, "isotope": "2H", "quadrupole_coupling_size_MHz": 0.191, "highest_NQR_line_MHz": 0.149}, "H6": {"Vzz_1e21_V_per_m2": 2.79, "asymmetry": 0.05, "isotope": "2H", "quadrupole_coupling_size_MHz": 0.193, "highest_NQR_line_MHz": 0.147}, "H7": {"Vzz_1e21_V_per_m2": 2.86, "asymmetry": 0.03, "isotope": "2H", "quadrupole_coupling_size_MHz": 0.198, "highest_NQR_line_MHz": 0.15}, "C1": {"Vzz_1e21_V_per_m2": -3.27, "asymmetry": 0.99}, "C2": {"Vzz_1e21_V_per_m2": 2.27, "asymmetry": 0.46}, "C3": {"Vzz_1e21_V_per_m2": 4.38, "asymmetry": 0.14}, "C4": {"Vzz_1e21_V_per_m2": 5.1, "asymmetry": 0.09}, "C5": {"Vzz_1e21_V_per_m2": 3.4, "asymmetry": 0.18}, "O1": {"Vzz_1e21_V_per_m2": 15.3, "asymmetry": 0.4, "isotope": "17O", "quadrupole_coupling_size_MHz": 9.49, "highest_NQR_line_MHz": 2.76}, "O2": {"Vzz_1e21_V_per_m2": -14.6, "asymmetry": 0.03, "isotope": "17O", "quadrupole_coupling_size_MHz": 9.03, "highest_NQR_line_MHz": 2.71}, "Br": {"Vzz_1e21_V_per_m2": -23.6, "asymmetry": 0.22, "Vzz_axis": "at 89° to its shortest bond (to Pd)", "isotope": "79Br", "quadrupole_coupling_size_MHz": 176, "highest_NQR_line_MHz": 88.8}}}, "ground_state": {"method": "r²SCAN+rVV10", "program": "dft", "energy_above_hull_meV_per_atom": 204, "magnetic_order": "none"}, "notes_on_the_results": {"notes": ["In 10²¹ V/m², Vzz comes out as −6.46 (asymmetry 0.89) at Pd. That isn't given as a value, since it's what is left of large parts that cancel, on which our codes have disagreed.", "By Löwdin's projections, Br's p orbital along the axis of Vzz holds 1.95 electrons, and the two across it 1.74 each on average. These counts move charge from anions to cations, so they compare only between sites with like neighbours, and to about 0.03 electron. In our tests such counts followed large changes of a gradient, but not always those of about 10%.", "Where the asymmetry is near 1, Vzz's sign and axis say little."]}, "run_times": {"this_property": ["r²SCAN+rVV10 single point with electric field gradients (32 atoms, 126 k-points): 16 s on 16 vCPUs (AMD EPYC).", "r²SCAN+rVV10 single point (32 atoms, 126 k-points): 25 s on 16 vCPUs (AMD EPYC).", "Together these used 11 vCPU-minutes."]}}